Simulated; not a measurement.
{"formula": "KNaLaTaO5", "space_group": "P4/nmm", "property": "dielectric response", "method": {"name": "r²SCAN perturbation theory, at 0 K", "program": "dft", "known_error": "In our tests against measurements, in r²SCAN, electronic permittivities under 5, in transition metals' compounds, were typically 10% off (4 crystals), and static ones under 20 were 4% off (85, mostly measured at room temperature)."}, "notes": ["The indices and the reflectance, at normal incidence, hold well below the gap and above the vibrations, and the polarisability is by Clausius and Mossotti's relation. A single permittivity is a mean over directions, and the single index and the reflectance follow from the mean electronic permittivity. The principal indices are listed lowest first, and the birefringence is their spread.", "Tensors have x along a and y in the plane of a and b, and a Born tensor is that of the atom at its site's listed position, with a row for each direction of the field. An element's sites are numbered in the structure's order.", "The listed frequencies are harmonic, at Γ and transverse, with each degenerate set given once. Stability away from Γ wasn't calculated.", "The values leave out spin–orbit coupling.", "The remaining notes are on the crystal's structure and ground state.", "In a wide-gap oxide of Ti, V, Nb, Ta, Mo or W, the gap in r²SCAN is typically 0 to 15% below the measured edge of absorption, by our tests."], "values": {"static_permittivity": 13.0, "electronic_permittivity": 3.29, "ionic_permittivity": 9.7, "refractive_index": 1.81, "principal_refractive_indices": [1.774, 1.833, 1.833], "birefringence": 0.06, "reflectance_below_the_gap": 0.084, "electronic_polarisability_Å3_per_formula_unit": 14.4, "static_permittivity_tensor": [[12.9, 0, 0], [0, 12.9, 0], [0, 0, 13.1]], "electronic_permittivity_tensor": [[3.36, 0, 0], [0, 3.36, 0], [0, 0, 3.15]], "born_charges_e": [{"site": "K", "mean": 1.22, "tensor": [[1.17, 0, 0], [0, 1.17, 0], [0, 0, 1.33]]}, {"site": "Na", "mean": 1.19, "tensor": [[1.2, 0, 0], [0, 1.2, 0], [0, 0, 1.19]]}, {"site": "La", "mean": 3.85, "tensor": [[4.08, 0, 0], [0, 4.08, 0], [0, 0, 3.39]]}, {"site": "Ta", "mean": 4.22, "tensor": [[4.69, 0, 0], [0, 4.69, 0], [0, 0, 3.27]]}, {"site": "O1", "mean": -1.77, "tensor": [[-1.08, 0, 0], [0, -1.08, 0], [0, 0, -3.14]]}, {"site": "O2", "mean": -2.18, "tensor": [[-2.52, -0.24, -0.63], [-0.24, -2.52, -0.63], [-0.32, -0.32, -1.51]]}], "infrared_active_frequencies_cm-1": [77, 99, 142, 172, 189, 228, 243, 282, 340, 378, 569, 716, 826], "permittivity_that_each_adds": [2.51, 0.35, 2.7, 0.1, 0.14, 0.28, 0.14, 0.37, 2.12, 0.38, 0.45, 0.12, 0.05], "other_optical_frequencies_cm-1": [68, 83, 115, 119, 146, 148, 164, 165, 182, 226, 236, 248, 249, 337, 369, 421, 473, 521, 545, 548, 577, 730, 823], "highest_polar_longitudinal_frequency_cm-1": 856}, "structure": {"origin_choice": 2, "cell": {"a": 5.801, "c": 8.272}, "sites": [["K", "2a", 0.75, 0.25, 0], ["Na", "2c", 0.25, 0.25, 0.2408], ["La", "2b", 0.75, 0.25, 0.5], ["Ta", "2c", 0.25, 0.25, 0.7463], ["O", "2c", 0.25, 0.25, 0.9684], ["O", "8j", 0.0218, 0.0218, 0.6763]], "relaxed_in": "r²SCAN", "starting_structure": "a calculated one from the Materials Project"}, "ground_state": {"method": "r²SCAN", "program": "dft", "energy_above_hull_meV_per_atom": 0, "magnetic_order": "none"}, "notes_on_the_results": {"notes": ["Of the 9.70 that the ions add to the mean permittivity, 2.70 comes from the vibration at 142 cm⁻¹ (kinetic energy 42% La, 29% O and 22% Ta), 2.51 from that at 77 cm⁻¹ (88% K) and 2.12 from that at 340 cm⁻¹ (80% O and 19% Ta). The polar vibrations' mean frequency, weighted by what each adds and taken over inverse squares, is 123 cm⁻¹.", "The lowest optical vibration's kinetic energy is 90% K, and the highest one's 96% O.", "The structure's symmetry forbids piezoelectricity."]}, "run_times": {"this_property": ["r²SCAN DFPT Γ-point phonons, permittivity and Born charges with their ground state (18 atoms, 36 k-points, further k-points of its own for the field's response): 2.6 min on 4 vCPUs (Intel Xeon Platinum 8175M)."]}}